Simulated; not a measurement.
{"formula": "ErPdSb", "space_group": "F-43m", "property": "Seebeck coefficient against doping and temperature", "of": {"carriers": "electrons"}, "method": {"name": "Boltzmann equation at a constant relaxation time, on r²SCAN's bands with spin–orbit coupling", "program": "VASP 6.6.1 and BoltzTraP2 26.3.1", "known_error": "In our tests on 18 doped crystals with gaps under 1 eV in r²SCAN, it missed 76 measured coefficients by 24 μV/K in the median, and nine in ten by under 100."}, "notes": ["The bands are VASP's, with its own PAW files, since our DFT code can't give spin–orbit coupling with the PAW files that we made to hold 4f in the core. So their gap without the coupling can differ from the ground state's.", "BoltzTraP2 interpolated the bands from 161 k-points that symmetry leaves distinct, and misses further points near the edges by about 1 meV.", "In an intermetallic compound of a transition metal, HSE06 can make the gap far too wide.", "The undoped values hang on the gap, and the coefficient above all on the assumption that electrons and holes have the same relaxation time.", "Each mass is that of one parabolic band with as many electrons and the same conductivity or Seebeck coefficient. Those are of the electrons alone, and count the undoped crystal's own among them.", "While one sign of carrier conducts, the coefficient depends on how the relaxation time changes with energy, and not on its length. The second set of values has scattering in proportion to the density of states, which in doped crystals missed measurements by more, nearly always falling short, and sometimes had the wrong sign.", "The highest power factor is sought among the dopings of 10¹⁷ to 10²¹ per cm³ that give the coefficient the carriers' own sign, and leave the Fermi level within 0.5 eV of the gap.", "Doping only moves the Fermi level in the static crystal's bands, which is crude at 10²¹ per cm³. Phonon drag and polarons are left out, and whether the crystal can be so doped or so heated isn't calculated.", "The remaining notes are on the crystal's structure and ground state.", "Er is calculated as trivalent, with its 4f electrons held in the core, so their moment and levels are left out. Its PAW file is pslibrary's, regenerated with an added f projector that was set by agreement with VASP.", "The ground state's values with spin–orbit coupling are our DFT code's without it, plus the changes that VASP finds in r²SCAN, since our DFT code can't add it with our PAW files that hold 4f electrons in the core."], "caution": "Some of these results are doubtful; see the notes after them.", "structure": {"cell": {"a": 6.518}, "sites": [["Er", "4a", 0, 0, 0], ["Pd", "4c", 0.25, 0.25, 0.25], ["Sb", "4b", 0.5, 0.5, 0.5]], "relaxed_in": "r²SCAN", "starting_structure": "a calculated one from the Materials Project"}, "values": {"net_doping_per_cm3": [1e+18, 1e+19, 1e+20, 1e+21], "seebeck_coefficient_microvolt_per_K": {"300 K": [-330, -391, -201, -52], "600 K": [22, -129, -263, -97], "900 K": [16, -21, -227, -132]}, "seebeck_coefficient_with_scattering_by_density_of_states_microvolt_per_K": {"300 K": [259, -318, -177, -39], "600 K": [195, 178, -168, -75], "900 K": [143, 141, 13, -101]}, "conductivity_over_relaxation_time_1e18_per_ohm_m_s": {"300 K": [0.075, 0.52, 5.2, 53], "600 K": [1.3, 1.3, 5.3, 52], "900 K": [4.2, 4.2, 6.4, 52]}, "undoped_seebeck_coefficient_microvolt_per_K": {"300 K": 112, "600 K": 40, "900 K": 20}, "undoped_seebeck_coefficient_with_scattering_by_density_of_states_microvolt_per_K": {"300 K": 355, "600 K": 195, "900 K": 144}, "undoped_conductivity_over_relaxation_time_1e18_per_ohm_m_s": {"300 K": 0.067, "600 K": 1.3, "900 K": 4.3}, "undoped_carriers_of_each_sign_per_cm3": {"300 K": 3.9e+17, "600 K": 8.1e+18, "900 K": 2.9e+19}, "fermi_level_above_the_conduction_band_bottom_eV": {"300 K": [-0.12, -0.06, 0.01, 0.18], "600 K": [-0.17, -0.14, -0.04, 0.17], "900 K": [-0.2, -0.19, -0.09, 0.15]}, "conductivity_mass_in_electron_masses": {"300 K": [0.55, 0.55, 0.54, 0.54], "600 K": [0.54, 0.54, 0.54, 0.54], "900 K": [0.54, 0.54, 0.54, 0.55]}, "seebeck_mass_in_electron_masses": {"300 K": [2.2, 2.2, 2.1, 1.7], "600 K": [1.9, 1.9, 1.9, 1.7], "900 K": [1.8, 1.8, 1.8, 1.7]}, "highest_power_factor_over_relaxation_time_1e10_W_per_m_K2_s": {"300 K": 22, "600 K": 54, "900 K": 90}, "doping_at_that_power_factor_per_cm3": {"300 K": 2e+20, "600 K": 5e+20, "900 K": 9e+20}, "seebeck_coefficient_at_that_power_factor_microvolt_per_K": {"300 K": -146, "600 K": -146, "900 K": -142}, "gap_of_these_bands_eV": 0.21}, "ground_state": {"method": "r²SCAN", "program": "our DFT code", "energy_above_hull_meV_per_atom": 0, "magnetic_order_without_4f_moments": "none"}, "notes_on_the_results": {"notes": ["The undoped crystal's own electrons and holes change the coefficient by 10 μV/K or more up to 10¹⁸ per cm³ at 300 K, up to 10²⁰ at 600 K and up to 10²⁰ at 900 K, and the second set's often at heavier doping and lower temperature too. Those values, of which some even have their sign reversed, hang on the gap, and on giving electrons and holes the same relaxation time. In our DFT code and without spin–orbit coupling, HSE06 gives these bands a gap of 0.43 eV.", "The bands have a gap of 0.21 eV, against a gap of 0.28 eV without spin–orbit coupling. The 4f electrons of Er are held in the core. That leaves out their moments, which would scatter the carriers, and their levels, which may lie in the gap and trap them.", "Within 0.3 eV of their bottom, the conduction bands have minima at X (3 valleys). Valleys with a barrier of under 15 meV between them count as one.", "The remaining notes are on the crystal's structure and ground state.", "Without spin–orbit coupling, a narrow gap in r²SCAN of a compound of Sb, Te, Hg or Tl can be too wide as well as too narrow."]}, "run_times": {"this_property": ["VASP, r²SCAN single point, 2 runs (3 atoms): 18 s (4×4×4 k-mesh, light settings) and 43 s (7×7×7 k-mesh) on 4 vCPUs.", "VASP, r²SCAN single point with band energies (3 atoms, 7×7×7 k-mesh, bands at 135 k-points): 3.1 min on 4 vCPUs (AMD EPYC).", "VASP, r²SCAN+SOC single point with band energies, 4 runs (3 atoms, 7×7×7 k-mesh): from 6.4 min (bands at 29 k-points) to 12 min (bands at 79 k-points) on 4 vCPUs, summing to 36 min.", "BoltzTraP2, band interpolation and Boltzmann transport (3 atoms, 14 bands, 161 irreducible k-points): 17 s on 4 vCPUs (AMD EPYC).", "BoltzTraP2, band interpolation and search for valleys (3 atoms, 14 bands, 161 irreducible k-points): 19 s on 4 vCPUs (AMD EPYC).", "Together these used 2.7 vCPU-hours."]}}